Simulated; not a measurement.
{"material": "amorphous Hf₀.₉Sr₀.₁O₁.₉ on monolayer MoS₂", "family": "amorphous insulators on monolayer channels", "design": {"channel": "MoS2", "host": "Hf", "guest": "Sr", "share": 0.1, "nitrogen": 0}, "what": "one periodic stack of amorphous Hf₀.₉Sr₀.₁O₁.₉ and monolayer MoS₂, with two interfaces", "formula": "Hf34Mo12Sr4H8O76S24", "method": "A stack is periodic, with one perfect trigonal prismatic sheet of 12 formula units between the two faces of a film of the insulator. The film was melted and quenched alone by the learned potential PET-MAD, with every mass set to 25 u, and four hydrogens on each face, which extra anions balance (two H₂O in an oxide). Restraints kept it within 21 Å, the anions apart, and each hydrogen on an anion near its face. That potential, with D3's dispersion, laid the sheet on the film and set the stack's height. Then r²SCAN+rVV10 relaxed its atoms for up to about eight steps at Γ, and r²SCAN at one other k-point lined up the sheet and the film's middle by the potentials at their atoms. The insulator's edges are medians over 6 cells of the glass alone, which PET-MAD quenched and r²SCAN relaxed. They are from PBE0 with 1/ε∞ of exact exchange, in one snapshot of PET-MAD's zero-point and 300 K vibrations. The sheet is cut from the 2H crystal, as r²SCAN+rVV10 relaxes that. Its edges are the free sheet's in HSE06, each moved as spin–orbit coupling moves r²SCAN's. The code is our DFT code, but for the crystal, the spin–orbit shifts and the glass's ε∞, which are VASP's.", "check_against_measurements": {"summary": "This method failed its check, against 20 barriers for holes by photoemission on MoS₂ and WS₂ of one or more layers. A change of insulator was 1.31 eV off (root mean square), where 0.5 was allowed and predicting no change gives 1.28. The values were 1.0 eV off, and the worst, one each of TiO₂ and ZnO, 2.5 eV. Three changes of channel on silica were 0.95 eV off, against 0.57. Six conduction edges by internal photoemission were from 0.4 eV too low to 1.4 eV too high. These figures are from before hydrogen was tethered to the anions in the melt. The channel's gap, which the barrier for electrons subtracts, is unchecked, as are the density, the permittivity and the bonds.", "properties": {}}, "caveats": ["The barriers rest on the dipoles of the film's faces, which the potential and the assumed amount of hydrogen set, and the standard errors leave that out. The potential feels no long-range field, and nothing keeps a film unpolarised. So a stack's barriers are for the film's middle, between faces whose own can differ by 2 eV. An insulator that is grown on a sheet may meet it quite differently, and its screening of the sheet's gap isn't included.", "A stack has a gap if r²SCAN gives it over 0.3 eV at its one k-point. The others are averaged in, and the mean is unsound if they are the majority.", "By our own rule, a cell is partly crystallised if its cations' strongest Bragg peak is over half a perfect crystal's. Glassy ones have 0.15 to 0.4 of it, and some lie between.", "The hybrid's gaps of these glasses can miss those of real films by about 2 eV either way. Silica's is 9.9 eV against a measured 8.9 (Afanas'ev and Stesmans, 2000).", "The quick quench leaves defects in some films, such as molecules of water, or silicon with under four anions."], "against_photoemission": "This very pair wasn't compared. In the check's HfO₂ on multilayer MoS₂, the barrier for holes is 0.19 eV above the median of 2 series of measurements (whose values span 0.2 eV). This design may miss by another amount.", "this_stack": {"electron_barrier_ev": 2.787, "hole_barrier_ev": 1.253, "r2scan_gap_at_one_k_point_ev": 2.106}, "mean_of_all_stacks": {"electron_barrier_ev": 2.773, "hole_barrier_ev": 1.268, "percent_with_a_gap": 100.0}, "partly_crystallised": false, "strongest_bragg_peak_of_the_cations": 0.3, "closest_pair_across_without_hydrogen": {"atoms": "S–O", "angstrom": 3.05}, "hydrogens_on_no_anion": 0, "oxygens_with_two_or_more_hydrogens": 0, "quench_ps": 13.8, "structure_from_learned_potential": {"lattice_angstrom": [[11.0, 0.0, 0.0], [-5.5, 9.526, 0.0], [0.0, 0.0, 25.206]], "sites_fractional": [["Mo", 0.1821, 0.6783, 0.0506], ["S", 0.8501, 0.3477, 0.9909], ["S", 0.848, 0.3447, 0.1126], ["Mo", 0.3466, 0.0093, 0.0494], ["S", 0.0148, 0.678, 0.9895], ["S", 0.0152, 0.6799, 0.1123], ["Mo", 0.1809, 0.1769, 0.0491], ["S", 0.847, 0.844, 0.9883], ["S", 0.8474, 0.845, 0.1116], ["Mo", 0.3476, 0.5111, 0.0499], ["S", 0.0133, 0.1782, 0.988], ["S", 0.0144, 0.1763, 0.1115], ["Mo", 0.5135, 0.8439, 0.05], ["S", 0.1812, 0.5115, 0.9888], ["S", 0.1825, 0.5119, 0.1122], ["Mo", 0.5142, 0.3448, 0.0495], ["S", 0.1809, 0.0103, 0.9875], ["S", 0.181, 0.0115, 0.1111], ["Mo", 0.6806, 0.6783, 0.0502], ["S", 0.348, 0.3448, 0.9877], ["S", 0.3469, 0.3437, 0.1112], ["Mo", 0.8467, 0.0101, 0.0497], ["S", 0.514, 0.6775, 0.9883], ["S", 0.5137, 0.6777, 0.1117], ["Mo", 0.681, 0.1761, 0.0506], ["S", 0.3469, 0.843, 0.9881], ["S", 0.3481, 0.8453, 0.1118], ["Mo", 0.8476, 0.5129, 0.0513], ["S", 0.5162, 0.1772, 0.9885], ["S", 0.5124, 0.1774, 0.1106], ["Mo", 0.0142, 0.8453, 0.0499], ["S", 0.6817, 0.5126, 0.9889], ["S", 0.6795, 0.5114, 0.1121], ["Mo", 0.0161, 0.345, 0.0509], ["S", 0.68, 0.0098, 0.9884], ["S", 0.6809, 0.0093, 0.1117], ["O", 0.1263, 0.1415, 0.8595], ["Hf", 0.4963, 0.253, 0.722], ["Hf", 0.3831, 0.3047, 0.6134], ["O", 0.0696, 0.3972, 0.8494], ["O", 0.87, 0.2487, 0.6552], ["O", 0.2088, 0.4186, 0.4354], ["O", 0.2208, 0.7087, 0.7783], ["Hf", 0.1646, 0.9285, 0.6717], ["O", 0.4899, 0.619, 0.3953], ["O", 0.4963, 0.4172, 0.6822], ["O", 0.4375, 0.5139, 0.4926], ["Sr", 0.5639, 0.9564, 0.6694], ["Sr", 0.0769, 0.1489, 0.3796], ["O", 0.8002, 0.9829, 0.8372], ["O", 0.5957, 0.8542, 0.2872], ["Hf", 0.9251, 0.4476, 0.8423], ["Hf", 0.4217, 0.1927, 0.3886], ["O", 0.6386, 0.2124, 0.6828], ["O", 0.1469, 0.9913, 0.7539], ["O", 0.7821, 0.7396, 0.5608], ["Sr", 0.6833, 0.8627, 0.3785], ["O", 0.4515, 0.2124, 0.8731], ["O", 0.3485, 0.9328, 0.5319], ["O", 0.8157, 0.2143, 0.8832], ["O", 0.3425, 0.9105, 0.7157], ["Hf", 0.7337, 0.8573, 0.7683], ["O", 0.3728, 0.8949, 0.2985], ["Hf", 0.0746, 0.7806, 0.7898], ["O", 0.2079, 0.3206, 0.6586], ["O", 0.3963, 0.675, 0.6927], ["Hf", 0.2782, 0.0439, 0.4919], ["Hf", 0.5747, 0.0311, 0.2878], ["Hf", 0.984, 0.1911, 0.8391], ["O", 0.8208, 0.4837, 0.661], ["O", 0.7626, 0.4658, 0.5501], ["O", 0.93, 0.5331, 0.4115], ["O", 0.6684, 0.4067, 0.7557], ["Hf", 0.0716, 0.377, 0.6263], ["O", 0.6755, 0.1145, 0.5588], ["O", 0.0196, 0.1354, 0.476], ["O", 0.6249, 0.6511, 0.7472], ["Hf", 0.7874, 0.6044, 0.7323], ["O", 0.8773, 0.7718, 0.7821], ["O", 0.4508, 0.8531, 0.4253], ["Hf", 0.2231, 0.305, 0.4958], ["O", 0.085, 0.7717, 0.3455], ["O", 0.9188, 0.3659, 0.565], ["O", 0.0046, 0.8381, 0.6163], ["O", 0.2995, 0.2144, 0.3325], ["O", 0.7378, 0.65, 0.3676], ["Hf", 0.61, 0.1867, 0.8482], ["O", 0.1047, 0.303, 0.5558], ["O", 0.8703, 0.0045, 0.5593], ["O", 0.0403, 0.0347, 0.6665], ["O", 0.5038, 0.1293, 0.4615], ["O", 0.4388, 0.7564, 0.5235], ["O", 0.0606, 0.4741, 0.699], ["O", 0.928, 0.3445, 0.4662], ["Hf", 0.8875, 0.1844, 0.5208], ["O", 0.9258, 0.5459, 0.7737], ["Hf", 0.8465, 0.3555, 0.7182], ["O", 0.0131, 0.1903, 0.7629], ["O", 0.0465, 0.7381, 0.7081], ["O", 0.62, 0.1278, 0.2214], ["O", 0.5308, 0.9881, 0.8593], ["Hf", 0.5318, 0.6179, 0.6721], ["Hf", 0.929, 0.5209, 0.4983], ["O", 0.028, 0.6572, 0.5581], ["Hf", 0.6153, 0.5653, 0.4321], ["O", 0.6743, 0.7634, 0.4749], ["O", 0.4838, 0.1182, 0.782], ["Hf", 0.4032, 0.8979, 0.7933], ["O", 0.7766, 0.9358, 0.6977], ["O", 0.7532, 0.0902, 0.3334], ["Hf", 0.2815, 0.1208, 0.8295], ["O", 0.6127, 0.7904, 0.6172], ["Hf", 0.7209, 0.2891, 0.6028], ["O", 0.7593, 0.6855, 0.6616], ["Hf", 0.2791, 0.832, 0.3653], ["Hf", 0.8548, 0.9002, 0.6287], ["Hf", 0.9265, 0.7219, 0.3934], ["O", 0.2876, 0.1951, 0.5451], ["Hf", 0.2365, 0.7253, 0.5576], ["Hf", 0.1559, 0.1813, 0.7199], ["Hf", 0.3644, 0.6401, 0.4459], ["O", 0.7357, 0.0608, 0.4634], ["O", 0.2091, 0.5782, 0.6108], ["O", 0.5337, 0.2709, 0.596], ["Sr", 0.7352, 0.2519, 0.4014], ["O", 0.4684, 0.5172, 0.5969], ["O", 0.8429, 0.6566, 0.4689], ["O", 0.1618, 0.6144, 0.4848], ["O", 0.2769, 0.9827, 0.411], ["O", 0.3187, 0.1439, 0.6695], ["O", 0.2446, 0.8203, 0.6291], ["O", 0.5393, 0.1526, 0.3406], ["O", 0.9835, 0.3058, 0.3544], ["O", 0.2814, 0.2037, 0.4425], ["O", 0.0811, 0.9075, 0.5012], ["O", 0.7394, 0.3972, 0.8812], ["O", 0.925, 0.904, 0.4115], ["O", 0.2411, 0.9195, 0.8355], ["Hf", 0.5401, 0.9858, 0.4923], ["Hf", 0.5706, 0.6824, 0.547], ["Hf", 0.8969, 0.8925, 0.4936], ["O", 0.2418, 0.635, 0.3791], ["O", 0.5782, 0.3762, 0.4141], ["Hf", 0.862, 0.6319, 0.6018], ["O", 0.8019, 0.272, 0.7925], ["O", 0.0099, 0.661, 0.8626], ["O", 0.3342, 0.2579, 0.7678], ["O", 0.5644, 0.8763, 0.7675], ["Hf", 0.2196, 0.6816, 0.6942], ["Hf", 0.0662, 0.4595, 0.4019], ["H", 0.5138, 0.7694, 0.2759], ["H", 0.3278, 0.2248, 0.296], ["H", 0.5937, 0.1533, 0.1888], ["H", 0.8479, 0.1777, 0.3323], ["H", 0.819, 0.2138, 0.9214], ["H", 0.7187, 0.9842, 0.8524], ["H", 0.0551, 0.7055, 0.8955], ["H", 0.6984, 0.4563, 0.8844]]}, "structure_after_r2scan": {"lattice_angstrom": [[11.0, 0.0, 0.0], [-5.5, 9.526, 0.0], [0.0, 0.0, 25.206]], "sites_fractional": [["Mo", 0.2547, 0.7277, 0.0498], ["S", 0.9227, 0.397, 0.9878], ["S", 0.9209, 0.3948, 0.1114], ["Mo", 0.42, 0.0599, 0.0491], ["S", 0.0887, 0.7289, 0.9882], ["S", 0.0873, 0.728, 0.1116], ["Mo", 0.2544, 0.2278, 0.0485], ["S", 0.9211, 0.8949, 0.9875], ["S", 0.921, 0.8945, 0.1118], ["Mo", 0.4208, 0.5607, 0.0492], ["S", 0.0863, 0.2279, 0.9872], ["S", 0.089, 0.2284, 0.1112], ["Mo", 0.5861, 0.8935, 0.0502], ["S", 0.2543, 0.5615, 0.9874], ["S", 0.2549, 0.5608, 0.1115], ["Mo", 0.5875, 0.3949, 0.0481], ["S", 0.2535, 0.0601, 0.9869], ["S", 0.2547, 0.0622, 0.1111], ["Mo", 0.7542, 0.7284, 0.0497], ["S", 0.4206, 0.3948, 0.9863], ["S", 0.4212, 0.3937, 0.1105], ["Mo", 0.9213, 0.0609, 0.0499], ["S", 0.5874, 0.7283, 0.9876], ["S", 0.5867, 0.7267, 0.1117], ["Mo", 0.7548, 0.2276, 0.0494], ["S", 0.4203, 0.893, 0.9875], ["S", 0.42, 0.8944, 0.1119], ["Mo", 0.9204, 0.5618, 0.0495], ["S", 0.5873, 0.2254, 0.9871], ["S", 0.5873, 0.229, 0.1099], ["Mo", 0.0876, 0.8952, 0.0496], ["S", 0.7551, 0.5636, 0.9872], ["S", 0.7528, 0.5604, 0.1111], ["Mo", 0.0881, 0.395, 0.0495], ["S", 0.7532, 0.0573, 0.9888], ["S", 0.7543, 0.0612, 0.1118], ["O", 0.1052, 0.1275, 0.859], ["Hf", 0.4757, 0.241, 0.7216], ["Hf", 0.3602, 0.2909, 0.6134], ["O", 0.0526, 0.3844, 0.8481], ["O", 0.8479, 0.2342, 0.655], ["O", 0.1845, 0.4031, 0.4359], ["O", 0.2012, 0.6965, 0.7788], ["Hf", 0.1436, 0.9139, 0.6722], ["O", 0.4665, 0.6021, 0.3956], ["O", 0.4726, 0.4035, 0.6829], ["O", 0.4147, 0.4968, 0.4928], ["Sr", 0.5446, 0.9427, 0.6702], ["Sr", 0.0518, 0.1318, 0.3797], ["O", 0.7784, 0.9743, 0.8374], ["O", 0.5684, 0.8317, 0.2889], ["Hf", 0.9088, 0.4373, 0.8427], ["Hf", 0.3959, 0.1741, 0.3887], ["O", 0.6172, 0.1979, 0.6828], ["O", 0.13, 0.9784, 0.7552], ["O", 0.7594, 0.724, 0.5611], ["Sr", 0.6605, 0.846, 0.3798], ["O", 0.4317, 0.1988, 0.8742], ["O", 0.3266, 0.9179, 0.5328], ["O", 0.8007, 0.2127, 0.8837], ["O", 0.3224, 0.897, 0.7162], ["Hf", 0.7137, 0.8438, 0.7689], ["O", 0.3453, 0.8708, 0.2974], ["Hf", 0.0554, 0.7687, 0.7908], ["O", 0.1848, 0.3049, 0.6587], ["O", 0.3755, 0.661, 0.6935], ["Hf", 0.2562, 0.0282, 0.4927], ["Hf", 0.5465, 0.008, 0.2879], ["Hf", 0.9646, 0.1788, 0.838], ["O", 0.8016, 0.4711, 0.6608], ["O", 0.7415, 0.45, 0.5502], ["O", 0.9043, 0.5147, 0.4122], ["O", 0.6515, 0.3931, 0.754], ["Hf", 0.0502, 0.3626, 0.6262], ["O", 0.6525, 0.0991, 0.5586], ["O", 0.9968, 0.1195, 0.4759], ["O", 0.6064, 0.6384, 0.7473], ["Hf", 0.7703, 0.5931, 0.7323], ["O", 0.8583, 0.7601, 0.783], ["O", 0.4278, 0.8374, 0.4251], ["Hf", 0.1995, 0.2882, 0.4956], ["O", 0.0618, 0.7521, 0.3464], ["O", 0.8973, 0.3506, 0.5649], ["O", 0.983, 0.8222, 0.6167], ["O", 0.2731, 0.1939, 0.3323], ["O", 0.7142, 0.6332, 0.3683], ["Hf", 0.592, 0.1784, 0.8478], ["O", 0.0825, 0.2866, 0.556], ["O", 0.8484, 0.9884, 0.5594], ["O", 0.0179, 0.0173, 0.6684], ["O", 0.4803, 0.1126, 0.4615], ["O", 0.4168, 0.7415, 0.5232], ["O", 0.0387, 0.4603, 0.6986], ["O", 0.9053, 0.3271, 0.4662], ["Hf", 0.8644, 0.1675, 0.5209], ["O", 0.9065, 0.5347, 0.7748], ["Hf", 0.8253, 0.3421, 0.718], ["O", 0.9904, 0.1744, 0.7621], ["O", 0.0254, 0.7252, 0.7093], ["O", 0.5925, 0.0986, 0.2195], ["O", 0.5191, 0.9808, 0.8588], ["Hf", 0.5117, 0.6045, 0.6727], ["Hf", 0.9086, 0.5041, 0.4989], ["O", 0.0062, 0.6414, 0.5588], ["Hf", 0.5907, 0.5471, 0.4325], ["O", 0.6514, 0.7465, 0.4751], ["O", 0.4625, 0.1065, 0.7824], ["Hf", 0.3841, 0.8861, 0.7935], ["O", 0.7546, 0.919, 0.6982], ["O", 0.7275, 0.0716, 0.3328], ["Hf", 0.263, 0.1081, 0.8294], ["O", 0.5911, 0.7763, 0.6172], ["Hf", 0.6989, 0.274, 0.6031], ["O", 0.7384, 0.6714, 0.6616], ["Hf", 0.2566, 0.8157, 0.3655], ["Hf", 0.8345, 0.885, 0.629], ["Hf", 0.9025, 0.7043, 0.3939], ["O", 0.2667, 0.1809, 0.545], ["Hf", 0.2137, 0.7102, 0.5582], ["Hf", 0.1363, 0.1675, 0.7201], ["Hf", 0.3408, 0.6235, 0.4459], ["O", 0.7123, 0.0434, 0.4632], ["O", 0.1893, 0.563, 0.6106], ["O", 0.5131, 0.2597, 0.5975], ["Sr", 0.7106, 0.2339, 0.4013], ["O", 0.4477, 0.5031, 0.5973], ["O", 0.8215, 0.6428, 0.4693], ["O", 0.1388, 0.5986, 0.4853], ["O", 0.2524, 0.965, 0.4119], ["O", 0.297, 0.1298, 0.6696], ["O", 0.2221, 0.8041, 0.6298], ["O", 0.5097, 0.1261, 0.3412], ["O", 0.9582, 0.2892, 0.3543], ["O", 0.2581, 0.1872, 0.4425], ["O", 0.0594, 0.8919, 0.5018], ["O", 0.7217, 0.3917, 0.8803], ["O", 0.9022, 0.8876, 0.4118], ["O", 0.2228, 0.9066, 0.837], ["Hf", 0.5169, 0.9697, 0.4927], ["Hf", 0.5478, 0.6676, 0.5475], ["Hf", 0.8743, 0.8748, 0.4938], ["O", 0.2186, 0.6188, 0.3796], ["O", 0.5535, 0.3583, 0.4126], ["Hf", 0.8396, 0.6167, 0.6014], ["O", 0.7831, 0.261, 0.7927], ["O", 0.9945, 0.6498, 0.8645], ["O", 0.3146, 0.2448, 0.7678], ["O", 0.5445, 0.8633, 0.7677], ["Hf", 0.1987, 0.6668, 0.6949], ["Hf", 0.0421, 0.4433, 0.4017], ["H", 0.4851, 0.7451, 0.2798], ["H", 0.2971, 0.2052, 0.2954], ["H", 0.5789, 0.1592, 0.196], ["H", 0.8221, 0.1586, 0.331], ["H", 0.8021, 0.208, 0.9218], ["H", 0.6947, 0.9753, 0.851], ["H", 0.0534, 0.6985, 0.8945], ["H", 0.6826, 0.4529, 0.8804]]}, "definitions": "The barrier for holes is the channel's valence edge less the insulator's, and that for electrons is the insulator's conduction edge less the channel's. By our own rule, the glass's valence edge passes over one filled level for every 20 anions, which in oxides usually puts it 0.2 to 0.7 eV under the highest, and with nitrogen can put it further. Its conduction edge passes over up to as many empty levels that are spread over fewer than ten atoms.", "run_times": ["r²SCAN and HSE06 on the channel in our DFT code, 2 runs (3 to 12 atoms): 8 to 30 s each on 16 vCPUs (AMD EPYC, Intel Xeon).", "melt, quench and vibrations of the glass with PET-MAD, 6 runs (99 atoms): 795 to 2,281 s each on 4 vCPUs (AMD EPYC, Intel Xeon).", "r²SCAN relaxation of the glass in our DFT code, 6 runs (99 atoms): 167 to 501 s each on 16 vCPUs (AMD EPYC, Intel Xeon).", "levels of the glass in our DFT code, once with HSE06 and twice with dielectric-dependent PBE0, 6 runs (99 atoms): 521 to 1,054 s each on 16 vCPUs (AMD EPYC).", "melt and quench of the film with PET-MAD, 16 runs (122 atoms): 1,901 to 2,333 s each on 4 vCPUs (AMD EPYC).", "relaxation of the sheet on the film with PET-MAD and D3, 16 runs (158 atoms): 383 to 559 s each on 4 vCPUs (AMD EPYC).", "r²SCAN+rVV10 relaxation of the stack in our DFT code, 15 runs (158 atoms): 84 to 326 s each on 16 vCPUs (AMD EPYC, Intel Xeon).", "r²SCAN+rVV10 relaxation of the stack in our DFT code, with no result as it stopped with an error, 2 runs: 316 to 386 s each on 16 vCPUs (AMD EPYC, Intel Xeon)."]}